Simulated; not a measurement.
{"material": "amorphous SiO₂/largely crystalline HfO₂ with an oxide layer of Sc", "family": "dipole layers between amorphous silica and largely crystalline hafnia", "design": {"dopant": "Sc", "codopant": null, "share": 50}, "added_cations_1e14_per_cm2": {"Sc": 7.26}, "method": "Learned potentials made this structure. NEP89 quenched the two films, and PET-MAD relaxed them, and then, with every mass set to 25 u, melted the middle of the stack at 5000 K, held it at 3200 K for 4.5 ps, cooled it to 1400 K in 9 ps and then to 100 K, and relaxed it. r²SCAN at 500 eV (PAW, Γ point, dipole correction) then relaxed it for up to 12 steps, towards 0.12 eV/Å. Atoms tagged 0 stayed where the potentials put them, and those tagged 2 moved as one body. The undoped stacks' and crystalline oxides' values were calculated beforehand in the DFT code, with the same PAW files. A threshold shift is the vacuum step of a blank, which is the same stack with a layer of HfO₂, less this stack's.", "check_against_measurements": "This method missed its check: for six elements, differences between mean shifts were 0.32 V off, where 0.25 was allowed and predicting no change gives 0.44. That supports a large change's direction, and not its size. The other quantities are unchecked. Measured with Sc alone, in other stacks: −0.05 V for a whole film of its oxide, with fixed charge taken out (Adachi et al., ECS Transactions 11(4), 157, 2007).", "limits": "There is no silicon channel, gate metal or fixed charge, and the layer was put at the interface by hand. The potentials have no explicit long-range electrostatics. PET-MAD's energies favour large dipoles more than r²SCAN's do, so it probably exaggerates differences between layers. The slab's free faces can set its gap. The melt's height is fixed by an assumed volume for each oxide, which the added thickness mostly repeats.", "note": "This is one small glass. Its step scatters from glass to glass by 0.6 to 1.2 V, depending on the layer, so only the mean of many is a prediction. A state's shares are as the DFT code divides it among the atoms, and another division would give other shares.", "zero_of_the_shifts": "The blank only adds HfO₂ to HfO₂, which should shift nothing, yet its vacuum step lies 0.26 ± 0.05 V from that of the stack with no layer, for an unknown cause. So the zero of these shifts is unsure by about that much, and those from the blank were mostly more negative than the measured ones. This layer's mean shift is negative from the blank and positive from the stack with no layer, so the calculation doesn't show which way it moves a threshold.", "threshold_shift_of_all_cells_V": {"mean": -0.062, "standard_error": 0.065, "cells": 127, "mean_from_the_stack_with_no_layer": 0.209}, "r2SCAN": {"vacuum_step_hafnia_less_silica_eV": -0.922, "slab_gap_eV": 3.731, "highest_filled_state_shares": {"O": 0.94, "Si": 0.0, "Hf": 0.03, "Sc": 0.02}, "lowest_empty_state_shares": {"O": 0.29, "Si": 0.01, "Hf": 0.04, "Sc": 0.65}, "threshold_shift_V": -0.054, "largest_force_left_eV_per_angstrom": 0.322, "dopants": {"Sc": {"effective_coordination_number": 5.03, "oxygen_bond_angstrom": 2.071, "share_of_its_oxygens_on_Si": 0.27, "share_of_its_oxygens_on_Hf": 0.77}}, "Si_O_Si_bridges": 43, "oxygens_on_one_Si": 10, "O_O_bonds": 0}, "structure_from_the_learned_potentials": {"cell_angstrom": [10.5, 10.5, 29.0], "elements": "O O O O O O Si O Si Si Si O O O O O Si Si Si O O O O O O Si Si Si O O O Si O O O O Si O O O O Si O O O O Si Si O O Si Si O O Si O O O O O Si Si Si Si O O O Si O O O Si O O Hf O O Hf O Hf O O O Hf O Hf O O O O Hf O Hf Hf Hf Hf O O O O O O Hf O O O Hf O Hf O O O O Hf O O Hf Hf O O O Hf O O Hf O Hf O O O Hf Hf O O O Hf Hf O O O O Hf O O Sc O Sc O O Sc Sc O O O O O Sc Sc Sc O O O Sc O", "tags": "10111001101101000101001001100010000101111001000010001111001111100101010121112212222122111221211121121122211112112222121221122112211122122111222111111111111111111111", "positions_angstrom": [[7.853, 2.664, 9.837], [5.072, 6.774, 6.579], [4.462, 6.894, 10.084], [6.449, 3.582, 14.665], [2.27, 7.176, 15.017], [7.881, 7.636, 6.242], [1.552, 8.604, 6.585], [5.88, 8.752, 10.909], [3.203, 5.837, 9.809], [4.148, 9.952, 6.417], [8.228, 0.046, 11.807], [8.963, 1.426, 15.215], [2.979, 3.093, 6.487], [1.412, 3.928, 12.809], [3.766, 5.393, 8.309], [9.77, 1.144, 8.674], [4.413, 2.364, 6.718], [5.643, 9.218, 12.461], [8.202, 1.289, 9.078], [3.288, 4.692, 10.969], [1.189, 4.68, 8.068], [5.832, 3.13, 6.41], [3.502, 2.456, 12.443], [2.469, 7.542, 7.449], [9.342, 5.638, 5.521], [9.07, 5.674, 13.812], [4.449, 1.367, 11.759], [9.357, 4.074, 5.968], [6.7, 7.83, 8.434], [0.802, 9.751, 7.448], [1.591, 6.309, 9.791], [0.252, 5.694, 8.929], [4.373, 0.968, 5.87], [9.897, 6.681, 7.929], [2.63, 5.498, 5.986], [7.562, 4.261, 11.722], [3.447, 0.871, 8.871], [9.564, 9.713, 12.067], [0.726, 9.979, 10.109], [5.876, 2.12, 11.53], [9.151, 6.16, 12.271], [7.42, 2.819, 6.69], [1.883, 1.278, 8.688], [3.871, 4.776, 13.584], [0.444, 3.66, 5.88], [4.423, 2.023, 8.306], [1.805, 4.212, 6.612], [0.62, 0.262, 8.688], [4.606, 0.012, 12.669], [3.784, 10.035, 8.01], [9.432, 7.019, 6.389], [6.34, 7.835, 6.856], [4.945, 8.13, 13.419], [9.581, 5.171, 9.951], [6.003, 7.467, 9.924], [10.124, 6.624, 14.595], [8.34, 2.939, 5.282], [7.462, 1.465, 7.623], [1.043, 5.744, 16.713], [3.811, 0.744, 10.421], [2.986, 4.02, 12.445], [8.382, 5.524, 11.004], [0.768, 6.994, 15.662], [3.541, 6.37, 7.034], [8.438, 3.956, 7.366], [7.859, 0.121, 10.182], [2.795, 9.296, 5.712], [7.372, 2.697, 11.375], [5.598, 9.187, 6.292], [7.155, 6.448, 10.49], [0.24, 7.899, 5.845], [0.635, 10.103, 11.743], [7.877, 3.187, 21.7], [5.823, 3.26, 17.983], [10.174, 4.543, 18.081], [6.532, 6.734, 17.862], [7.876, 10.188, 21.701], [4.038, 1.434, 22.197], [0.724, 1.126, 12.31], [1.373, 6.683, 23.292], [7.92, 1.436, 23.657], [10.405, 6.685, 21.898], [10.404, 3.184, 21.9], [7.878, 0.056, 16.259], [2.668, 4.933, 23.668], [1.373, 3.183, 23.293], [6.624, 4.989, 19.775], [3.403, 4.168, 17.635], [8.888, 1.435, 20.138], [7.92, 4.935, 23.655], [6.628, 3.182, 23.287], [3.865, 8.422, 20.098], [9.29, 4.934, 22.185], [0.194, 2.545, 13.576], [5.177, 5.148, 18.385], [7.744, 10.233, 19.635], [0.227, 1.433, 23.713], [9.313, 4.061, 14.002], [8.97, 10.244, 17.936], [5.481, 1.432, 23.718], [8.901, 4.995, 16.487], [9.217, 6.983, 18.107], [1.374, 10.182, 23.293], [0.226, 4.934, 23.714], [2.627, 6.687, 21.711], [3.459, 1.505, 19.704], [5.173, 1.085, 18.084], [7.598, 6.119, 14.384], [7.628, 3.075, 19.564], [10.403, 10.183, 21.902], [0.977, 2.937, 18.13], [3.73, 1.759, 16.714], [5.151, 10.183, 21.905], [6.627, 6.682, 23.286], [2.668, 1.436, 23.67], [5.48, 8.432, 23.718], [1.932, 0.994, 16.459], [9.29, 1.434, 22.185], [1.364, 8.324, 19.512], [2.625, 3.188, 21.71], [7.878, 6.687, 21.7], [7.818, 6.726, 19.597], [9.108, 4.83, 19.88], [2.668, 8.436, 23.667], [4.04, 8.433, 22.196], [9.135, 8.585, 20.06], [10.342, 8.785, 18.306], [5.48, 4.933, 23.718], [7.92, 8.435, 23.655], [1.282, 5.127, 19.435], [2.61, 10.019, 19.555], [2.46, 3.461, 19.326], [0.226, 8.432, 23.715], [5.151, 3.183, 21.905], [6.628, 8.384, 19.888], [6.627, 10.182, 23.287], [9.291, 8.433, 22.185], [7.762, 8.723, 15.71], [5.055, 5.28, 16.038], [6.389, 1.365, 19.694], [5.152, 6.682, 21.904], [4.038, 4.933, 22.197], [2.625, 10.189, 21.711], [3.889, 4.97, 20.03], [5.729, 5.346, 14.136], [1.687, 9.133, 12.456], [5.057, 3.122, 16.018], [8.368, 1.675, 12.216], [6.363, 1.463, 16.341], [2.531, 6.681, 19.682], [5.212, 8.374, 18.49], [8.664, 3.023, 17.884], [6.457, 9.984, 17.914], [1.145, 2.293, 15.218], [1.219, 10.483, 18.132], [3.932, 9.945, 18.06], [8.028, 6.873, 16.348], [8.189, 3.207, 15.753], [2.962, 8.854, 13.887], [3.797, 6.799, 17.958], [2.465, 10.155, 15.214], [7.102, 9.895, 12.77], [3.085, 5.76, 16.351], [0.308, 8.319, 16.429]]}, "structure_after_r2SCAN": {"cell_angstrom": [10.5, 10.5, 29.0], "elements": "O O O O O O Si O Si Si Si O O O O O Si Si Si O O O O O O Si Si Si O O O Si O O O O Si O O O O Si O O O O Si Si O O Si Si O O Si O O O O O Si Si Si Si O O O Si O O O Si O O Hf O O Hf O Hf O O O Hf O Hf O O O O Hf O Hf Hf Hf Hf O O O O O O Hf O O O Hf O Hf O O O O Hf O O Hf Hf O O O Hf O O Hf O Hf O O O Hf Hf O O O Hf Hf O O O O Hf O O Sc O Sc O O Sc Sc O O O O O Sc Sc Sc O O O Sc O", "tags": "10111001101101000101001001100010000101111001000010001111001111100101010121112212222122111221211121121122211112112222121221122112211122122111222111111111111111111111", "positions_angstrom": [[7.822, 2.671, 9.805], [5.072, 6.774, 6.579], [4.443, 6.958, 10.052], [6.603, 4.244, 14.421], [2.345, 7.539, 14.697], [7.881, 7.636, 6.242], [1.552, 8.604, 6.585], [5.962, 8.788, 10.805], [3.217, 5.843, 9.823], [4.148, 9.952, 6.417], [8.291, 0.111, 11.78], [9.103, 2.006, 14.925], [2.979, 3.093, 6.487], [1.489, 4.067, 12.801], [3.766, 5.393, 8.309], [9.77, 1.144, 8.674], [4.413, 2.364, 6.718], [5.776, 9.24, 12.342], [8.202, 1.289, 9.078], [3.401, 4.766, 11.035], [1.189, 4.68, 8.068], [5.832, 3.13, 6.41], [3.551, 2.479, 12.462], [2.469, 7.542, 7.449], [9.342, 5.638, 5.521], [9.173, 6.082, 13.674], [4.475, 1.396, 11.748], [9.357, 4.074, 5.968], [6.7, 7.83, 8.434], [0.802, 9.751, 7.448], [1.599, 6.288, 9.797], [0.252, 5.694, 8.929], [4.373, 0.968, 5.87], [9.897, 6.681, 7.929], [2.63, 5.498, 5.986], [7.667, 4.287, 11.698], [3.447, 0.871, 8.871], [9.619, 9.802, 12.092], [0.718, 9.999, 10.1], [5.899, 2.145, 11.528], [9.21, 6.357, 12.072], [7.42, 2.819, 6.69], [1.883, 1.278, 8.688], [3.982, 4.762, 13.692], [0.444, 3.66, 5.88], [4.423, 2.023, 8.306], [1.805, 4.212, 6.612], [0.62, 0.262, 8.688], [4.675, -0.028, 12.583], [3.784, 10.035, 8.01], [9.432, 7.019, 6.389], [6.34, 7.835, 6.856], [5.144, 8.057, 13.246], [9.568, 5.129, 9.888], [6.002, 7.458, 9.888], [10.182, 7.167, 14.346], [8.34, 2.939, 5.282], [7.462, 1.465, 7.623], [1.1, 6.328, 16.478], [3.821, 0.771, 10.42], [3.06, 4.067, 12.51], [8.403, 5.552, 10.945], [0.852, 7.533, 15.386], [3.541, 6.37, 7.034], [8.438, 3.956, 7.366], [7.887, 0.122, 10.172], [2.795, 9.296, 5.712], [7.385, 2.745, 11.354], [5.598, 9.187, 6.292], [7.094, 6.391, 10.461], [0.24, 7.899, 5.845], [0.645, 10.282, 11.715], [8.075, 3.908, 21.412], [5.993, 3.95, 17.609], [10.315, 5.221, 17.859], [6.64, 7.43, 17.594], [8.074, 10.909, 21.413], [4.236, 2.154, 21.909], [0.667, 1.337, 12.188], [1.571, 7.403, 23.004], [8.118, 2.156, 23.369], [10.603, 7.405, 21.61], [10.602, 3.905, 21.612], [8.016, 0.647, 15.997], [2.865, 5.654, 23.38], [1.571, 3.903, 23.005], [6.787, 5.674, 19.47], [3.539, 4.774, 17.379], [9.066, 2.125, 19.857], [8.118, 5.655, 23.367], [6.825, 3.902, 22.999], [4.051, 9.16, 19.798], [9.488, 5.654, 21.897], [0.141, 2.723, 13.552], [5.338, 5.796, 18.083], [7.924, 10.935, 19.349], [0.425, 2.154, 23.425], [9.478, 4.497, 13.949], [9.141, 10.883, 17.647], [5.678, 2.153, 23.43], [8.926, 5.633, 16.272], [9.327, 7.681, 17.797], [1.571, 10.902, 23.005], [0.424, 5.655, 23.426], [2.824, 7.407, 21.423], [3.618, 2.214, 19.431], [5.382, 1.834, 17.731], [7.695, 6.647, 14.13], [7.782, 3.76, 19.306], [10.601, 10.903, 21.614], [1.057, 3.65, 18.022], [3.951, 2.387, 16.328], [5.349, 10.903, 21.617], [6.825, 7.402, 22.998], [2.866, 2.157, 23.382], [5.678, 9.152, 23.43], [2.377, 1.2, 16.174], [9.488, 2.154, 21.897], [1.531, 9.014, 19.244], [2.823, 3.908, 21.422], [8.076, 7.407, 21.412], [7.962, 7.426, 19.311], [9.268, 5.556, 19.631], [2.866, 9.156, 23.379], [4.237, 9.153, 21.908], [9.316, 9.278, 19.771], [10.511, 9.426, 18.016], [5.678, 5.653, 23.43], [8.117, 9.155, 23.367], [1.445, 5.87, 19.168], [2.774, 10.724, 19.293], [2.59, 4.145, 19.099], [0.424, 9.152, 23.427], [5.349, 3.903, 21.617], [6.791, 9.092, 19.589], [6.825, 10.902, 22.999], [9.489, 9.153, 21.897], [7.884, 9.335, 15.422], [5.156, 5.987, 15.753], [6.561, 2.07, 19.387], [5.35, 7.402, 21.616], [4.236, 5.653, 21.909], [2.823, 10.91, 21.423], [4.067, 5.67, 19.741], [5.797, 6.017, 13.862], [1.749, 9.375, 12.404], [5.054, 3.836, 15.529], [8.384, 1.73, 12.177], [6.588, 2.124, 16.024], [2.698, 7.379, 19.409], [5.355, 9.078, 18.185], [8.823, 3.663, 17.658], [6.604, 10.68, 17.626], [1.302, 2.311, 15.018], [1.381, 11.104, 17.854], [4.046, 10.69, 17.732], [8.094, 7.48, 16.074], [8.22, 3.799, 15.616], [3.179, 9.078, 13.629], [3.925, 7.468, 17.673], [3.015, 10.35, 15.008], [7.164, 9.951, 12.718], [3.171, 6.338, 16.176], [0.545, 8.924, 16.13]]}, "run_times": ["melt and quench of 2 cells with the learned potential PET-MAD, 64 runs (164 atoms): 3,988 to 5,623 s each on 4 vCPUs (AMD EPYC).", "r²SCAN relaxation, 127 runs (164 atoms): 100 to 1,087 s each on 16 vCPUs (AMD EPYC, Intel Xeon).", "HSE06 single point, 4 runs (164 atoms): 388 to 533 s each on 16 vCPUs (AMD EPYC)."]}